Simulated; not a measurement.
{"formula": "Cs5Ce2Cl12", "space_group": "C2/m", "property": "electric field gradients and quadrupole couplings", "method": {"name": "r²SCAN+U (U = 1 eV on Ce)", "program": "dft", "known_error": "In our tests on 74 crystals, none a known magnet or with a U, 83 quadrupole couplings lay typically 10% from the measured ones, but small ones can be far off, and in four salts with nearly degenerate d orbitals Fe's Mössbauer splittings were mostly 1.6 to 3 times too large."}, "notes": ["The gradients are for atoms at rest. Vzz is the tensor's principal value of largest size. A coupling is the size of eQVzz/h, for the isotope's tabulated quadrupole moment Q (Stone, IAEA, INDC(NDS)-0833, 2021). A site's number counts its element's sites in the structure's order.", "Spin–orbit coupling is left out, which can move the gradients at and beside Ce. In our tests it moved some heavy elements' by next to nothing, and Bi's in Bi₂Se₃ by over half.", "The gradients are those of the magnetic state, whose order, uneven filling of the orbitals or slight distortion can give a site a gradient or an asymmetry that the structure's symmetry forbids. Where it makes a site's atoms differ, the largest is given. An NQR line leaves out the hyperfine field of that order, which would split it.", "The remaining notes are on the crystal's structure and ground state.", "r²SCAN+U can choose the wrong magnetic order, or give one to a crystal that really has none."], "caution": "Some of these results are doubtful; see the notes after them.", "structure": {"cell": {"a": 16.486, "b": 10.033, "c": 8.51, "beta": 101.4}, "sites": [["Cs", "2a", 0, 0, 0], ["Cs", "4i", 0.2509, 0, 0.5154], ["Cs", "4i", 0.3643, 0, 0.9844], ["Ce", "4h", 0, 0.2489, 0.5], ["Cl", "4i", 0.0696, 0, 0.6519], ["Cl", "4i", 0.4699, 0, 0.6652], ["Cl", "8j", 0.1035, 0.204, 0.2872], ["Cl", "8j", 0.1472, 0.2983, 0.7069]], "relaxed_in": "r²SCAN+U (U = 1 eV on Ce)", "starting_structure": "a calculated one from the Alexandria database"}, "values": {"sites": {"Cs1": {"Vzz_1e21_V_per_m2": -12.2, "asymmetry": 0.26, "isotope": "133Cs", "quadrupole_coupling_size_MHz": 1.01, "highest_NQR_line_MHz": 0.216}, "Cs2": {"Vzz_1e21_V_per_m2": -8.36, "asymmetry": 0.84, "isotope": "133Cs", "quadrupole_coupling_size_MHz": 0.693, "highest_NQR_line_MHz": 0.137}, "Cs3": {"Vzz_1e21_V_per_m2": 9.66, "asymmetry": 0.89, "isotope": "133Cs", "quadrupole_coupling_size_MHz": 0.801, "highest_NQR_line_MHz": 0.157}, "Ce": {"Vzz_1e21_V_per_m2": null}, "Cl1": {"Vzz_1e21_V_per_m2": 5.12, "asymmetry": 0.34, "Vzz_axis": "along b", "isotope": "35Cl", "quadrupole_coupling_size_MHz": 10.1, "highest_NQR_line_MHz": 5.15}, "Cl2": {"Vzz_1e21_V_per_m2": 4.24, "asymmetry": 0.9, "Vzz_axis": "along b", "isotope": "35Cl", "quadrupole_coupling_size_MHz": 8.37, "highest_NQR_line_MHz": 4.71}, "Cl3": {"Vzz_1e21_V_per_m2": 4.71, "asymmetry": 0.49, "Vzz_axis": "towards a neighbouring Ce", "isotope": "35Cl", "quadrupole_coupling_size_MHz": 9.31, "highest_NQR_line_MHz": 4.84}, "Cl4": {"Vzz_1e21_V_per_m2": 4.87, "asymmetry": 0.62, "Vzz_axis": "towards a neighbouring Ce", "isotope": "35Cl", "quadrupole_coupling_size_MHz": 9.62, "highest_NQR_line_MHz": 5.11}}}, "ground_state": {"method": "r²SCAN+U", "program": "dft", "energy_above_hull_meV_per_atom": 71, "magnetic_order": "ferromagnetic", "kind_of_order_is_decided_in_this_method": false}, "notes_on_the_results": {"notes": ["In 10²¹ V/m², Vzz comes out as −7.04 (asymmetry 0.86) at Ce. That isn't given as a value, since the f shell may be partly filled, and this calculation can't be relied on for which of its orbitals are filled.", "By Löwdin's projections, Cl1's p orbital along the axis of Vzz holds 1.75 electrons, and the two across it 1.83 each on average; Cl3's p orbital along the axis of Vzz holds 1.76 electrons, and the two across it 1.84 each on average; Cl4's p orbital along the axis of Vzz holds 1.76 electrons, and the two across it 1.85 each on average. These counts move charge from anions to cations, so they compare only between sites with like neighbours, and to about 0.03 electron. In our tests an imbalance of under 0.2 electron followed the gradient poorly.", "At Cs1, Cs2 and Cs3, a coarser mesh of k-points may change the gradient by up to a quarter, or by 0.04 × 10²¹ V/m² where it is small.", "Where the asymmetry is near 1, Vzz's sign and axis say little.", "The remaining notes are on the crystal's structure and ground state.", "The magnetic order is undecided, since the lowest states are too close to rank with confidence.", "The electrons with a U may settle in several states, and this is the lowest that a search found in this cell.", "The crystal comes out as a metal with its U, which suits insulators: a U favours moments, and an order of charges or orbitals that would open a gap can be missed."]}, "run_times": {"this_property": ["r²SCAN+U single point with electric field gradients, 2 runs (19 atoms, spin-polarised): 2.0 min (135 k-points) and 4.2 min (288 k-points) on 16 vCPUs (Intel Xeon).", "r²SCAN+U single point (19 atoms, 144 k-points, spin-polarised): 3.0 min on 16 vCPUs (Intel Xeon).", "Together these used 2.4 vCPU-hours."]}}